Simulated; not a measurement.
{"reaction": "GaCl2(hmds) → GaCl2 + hmds", "what": "Loss of hmds from (bis(trimethylsilyl)amido)dichlorogallium as a radical, in the gas", "ligands": {"hmds": "bis(trimethylsilyl)amido"}, "about": "Each species is calculated as one uncharged molecule in vacuum, in its lowest form found, whatever its form in a real solid, liquid or vapour. Molecules are chosen to fill series, and some have never been made.", "series": ["Loss of hmds from MCl2(hmds) as a radical, in the gas", "Loss of X from GaCl2X as a radical, in the gas", "Loss of hmds from Ga(hmds)Z2 as a radical, in the gas"], "method": {"program": "The DFT code, in Gaussian basis sets, with all electrons and scalar relativity (X2C).", "structures": "Shapes, conformers and spins were searched with the learned potential OrbMol-v2. The lowest few of each spin were then relaxed in PBE0-D3(BJ), which also gave the harmonic vibrations. That used x2c-TZVPPall on C and H, and the energies' basis on other atoms.", "energies": "Single points on those structures, each with a search for lower electronic states, in x2c-TZVPPall (quadruple zeta from K on) with added diffuse functions, and with no counterpoise correction. Open shells are unrestricted, and so is a singlet where that lowers it. Each species has the spin that is lowest in ωB97M-V, which is the main method. ωB97M(2) is a double hybrid.", "CCSD(T)": "On restricted Hartree–Fock orbitals, in x2c-TZVPPall, plus MP2's change on going to x2c-QZVPPall with added diffuse functions. Hf to Hg instead have cc-pwCVTZ-PP and cc-pwCVQZ-PP, with core potentials. The valence is correlated, with any shells just under it, and the rest is frozen. It isn't extrapolated to a complete basis.", "thermal_terms": "An ideal gas at 1 bar, of rigid rotors with PBE0-D3(BJ)'s unscaled harmonic vibrations. The entropy of modes under about 100 cm⁻¹ is damped by Grimme's formula. Only one conformer counts, so entropies and free energies of floppy molecules are rough. All the methods share these terms, and the spin–orbit shift.", "charges_and_bond_orders": "Intrinsic charges and spin populations come from the DFT code's own form of intrinsic atomic orbitals, and bond orders are Wiberg–Mayer indices in similar orbitals.", "spin_orbit_coupling": "Only degenerate radicals' first-order lowering is counted, from their PBE0 orbitals, or for a free atom from the DFT code's built-in PBE atom."}, "check_against_measurements": "This reaction counts as unchecked, as the check had too few cases like it. On 36 measured main-group bond enthalpies (nearly all to H, halogens or alkyls, and none of them to Ga or In), ωB97M-V is off by a mean of 10 kJ/mol (3.1%), and passes the marks that were set beforehand.", "check_of_the_search": "Of 139 random reactions that were searched again, with 2.5 times the effort and other random starts, 0 of 263 species and 2 of 32 saddles came out over 4 kJ/mol lower. The largest fall in a barrier was 41 kJ/mol (13%). The reaction enthalpies moved by a mean of 0.1 kJ/mol (0.04%). That leaves out 1 whose repeat hadn't ended.", "products_less_reactants": {"enthalpy_at_298_K_kJ_per_mol": {"ωB97M-V": 383.1, "PBE0-D3(BJ)": 370.7, "r²SCAN-D4": 357.0, "ωB97M(2)": 394.4, "CCSD(T)": 398.3}, "agreement": "The 5 values agree on its sign. They span 41 kJ/mol, or 11% of ωB97M-V's.", "its_parts_kJ_per_mol": {"ωB97M-V electronic energy": 391.8, "spin–orbit shift": 0.0, "PBE0-D3(BJ) zero-point energy": -9.7, "heating to 298 K": 1.0}, "PBE0-D3(BJ)_entropy_at_298_K_J_per_mol_K": 209, "ωB97M-V_Gibbs_energy_at_1_bar_kJ_per_mol": {"298 K": 321, "500 K": 277, "700 K": 233}, "D3(BJ)_dispersion's_part_of_PBE0's_value_kJ_per_mol": 26.2}, "the_broken_bond_in_PBE0-D3(BJ)": {"ligand": "hmds", "distances_Å": {"Ga–N": 1.81}, "bond_order": 0.9, "relaxed_force_constant_N_per_m": 352, "ligand's_intrinsic_charge_e": -0.27, "ligand's_Bader_charge_e": -0.48, "electronic_energy_to_part_the_unrelaxed_fragments_kJ_per_mol": 388, "their_relaxation_afterwards_kJ_per_mol": {"the rest": -2, "the ligand": -7}}, "ceilings_on_the_rate": {"method": "A rough ceiling, as no path was searched: the equilibrium constant, times the rate at which the two products would rejoin if every collision of hard spheres 5 Å across did so, and at most kT/h. A barrier to rejoining, a change of spin or the need to line up makes the real rate lower, perhaps by powers of ten. It's the forward rate alone, in the high-pressure limit, so a small molecule at a reactor's pressure can be far slower, and a surface far faster. The rates aren't checked against measurements, and an error of 10 kJ/mol changes one 8-fold at 300 °C. The methods share their entropies, whose error can be tenfold too, and isn't in the spread.", "200 °C": {"log10_of_the_rate_per_s": {"ωB97M-V": -21.5, "PBE0-D3(BJ)": -20.2, "r²SCAN-D4": -18.7, "ωB97M(2)": -22.8, "CCSD(T)": -23.2}, "spread_across_methods_in_powers_of_ten": 4.6, "in_ωB97M-V": {"set_by": "the products' parting", "ΔH_kJ_per_mol": 381, "log10_of_the_prefactor_of_exp(−ΔH/RT)_per_s": 20.5}}, "300 °C": {"log10_of_the_rate_per_s": {"ωB97M-V": -14.2, "PBE0-D3(BJ)": -13.0, "r²SCAN-D4": -11.8, "ωB97M(2)": -15.2, "CCSD(T)": -15.6}, "spread_across_methods_in_powers_of_ten": 3.8, "in_ωB97M-V": {"set_by": "the products' parting", "ΔH_kJ_per_mol": 380, "log10_of_the_prefactor_of_exp(−ΔH/RT)_per_s": 20.5}}, "400 °C": {"log10_of_the_rate_per_s": {"ωB97M-V": -9.0, "PBE0-D3(BJ)": -8.0, "r²SCAN-D4": -7.0, "ωB97M(2)": -9.9, "CCSD(T)": -10.2}, "spread_across_methods_in_powers_of_ten": 3.2, "in_ωB97M-V": {"set_by": "the products' parting", "ΔH_kJ_per_mol": 379, "log10_of_the_prefactor_of_exp(−ΔH/RT)_per_s": 20.4}}}, "species": [{"species": "GaCl2(hmds)", "name": "(bis(trimethylsilyl)amido)dichlorogallium", "formula": "C6H18Cl2GaNSi2", "spin": "singlet", "starts_relaxed": {"by the learned potential": 32, "by DFT, until clearly higher": 1}, "in_PBE0-D3(BJ)": {"bonds_to_the_centre": [{"ligand": "Cl", "count": 2, "distances_Å": {"Ga–Cl": 2.127}, "bond_order": 0.96, "relaxed_force_constant_N_per_m": 237, "ligand's_intrinsic_charge_e": -0.31}, {"ligand": "hmds", "count": 1, "distances_Å": {"Ga–N": 1.81}, "bond_order": 0.9, "relaxed_force_constant_N_per_m": 352, "ligand's_intrinsic_charge_e": -0.27}], "angles_degrees": {"Cl–Ga–Cl": [115], "Cl–Ga–N": [123]}, "centre's_charge_e": {"intrinsic": 0.88, "Bader": 1.65}, "dipole_moment_D": 2.91, "highest_filled_level_eV": -7.33, "orbital_gap_eV": 6.21, "zero_point_energy_kJ_per_mol": 607.4, "entropy_at_298_K_J_per_mol_K": 622, "strongest_harmonic_infrared_bands_[cm⁻¹,km/mol]": [[838, 160], [861, 160], [919, 491], [964, 521], [1275, 164]], "atoms_Å": "Ga 0.000 0.000 0.000; Cl 0.564 2.044 0.161; Cl -1.791 -0.508 1.029; C 3.350 -2.935 -0.593; Si 1.600 -2.568 -0.043; C 0.526 -4.081 -0.262; C 1.621 -2.082 1.768; N 0.966 -1.210 -0.938; Si 1.167 -0.895 -2.644; C -0.194 0.290 -3.157; C 2.827 -0.115 -2.995; C 0.983 -2.484 -3.613; H 3.405 -3.207 -1.649; H 3.999 -2.072 -0.433; H 3.753 -3.772 -0.017; H 0.499 -4.401 -1.306; H -0.498 -3.868 0.051; H 0.897 -4.916 0.336; H 2.057 -2.886 2.367; H 0.617 -1.905 2.164; H 2.227 -1.188 1.939; H -0.138 0.482 -4.231; H -1.186 -0.122 -2.953; H -0.111 1.261 -2.660; H 3.646 -0.782 -2.719; H 2.933 0.125 -4.056; H 2.941 0.810 -2.425; H 1.087 -2.282 -4.682; H 0.000 -2.930 -3.448; H 1.739 -3.224 -3.344"}}, {"species": "GaCl2", "name": "gallium dichloride", "formula": "Cl2Ga", "spin": "doublet", "⟨S²⟩_in_ωB97M-V": 0.754, "starts_relaxed": {"by the learned potential": 8, "by DFT, until clearly higher": 3}, "in_PBE0-D3(BJ)": {"bonds_to_the_centre": [{"ligand": "Cl", "count": 2, "distances_Å": {"Ga–Cl": 2.154}, "bond_order": 1.04, "relaxed_force_constant_N_per_m": 208, "ligand's_intrinsic_charge_e": -0.29}], "angles_degrees": {"Cl–Ga–Cl": [119]}, "centre's_charge_e": {"intrinsic": 0.58, "Bader": 1.1}, "centre's_intrinsic_spin_population": 0.69, "dipole_moment_D": 1.74, "highest_filled_level_eV": -7.15, "orbital_gap_eV": 2.98, "zero_point_energy_kJ_per_mol": 5.3, "entropy_at_298_K_J_per_mol_K": 302, "strongest_harmonic_infrared_bands_[cm⁻¹,km/mol]": [[113, 4], [363, 22], [412, 102]], "atoms_Å": "Ga 0.000 0.000 0.000; Cl -2.016 -0.518 0.554; Cl 1.107 -1.304 -1.309"}}, {"species": "hmds", "name": "bis(trimethylsilyl)aminyl radical", "formula": "C6H18NSi2", "smiles": "C[Si](C)(C)[N][Si](C)(C)C", "spin": "doublet", "⟨S²⟩_in_ωB97M-V": 0.754}], "run_times": ["search over shapes, conformers and spins, with the learned potential OrbMol-v2, 3 runs (3 to 30 atoms): 12 to 293 s each on 4 vCPUs (AMD EPYC, Intel Xeon).", "PBE0-D3(BJ) relaxations and vibrations, in the DFT code (30 atoms): 418 s on 16 vCPUs (AMD EPYC).", "single points in four functionals, with PBE0's charges and bond orders, in the DFT code (30 atoms): 239 s on 16 vCPUs (Intel Xeon).", "PBE0-D3(BJ) relaxations and vibrations, in the DFT code (3 atoms): 71 s on 4 vCPUs (AMD EPYC).", "single points in four functionals, with PBE0's charges and bond orders, in the DFT code (3 atoms): 21 s on 4 vCPUs (AMD EPYC).", "PBE0-D3(BJ) relaxations and vibrations, in the DFT code (27 atoms): 251 s on 8 vCPUs (AMD EPYC).", "single points in four functionals, with PBE0's charges and bond orders, in the DFT code (27 atoms): 218 s on 8 vCPUs (AMD EPYC).", "CCSD(T) in a triple-zeta basis, and MP2 in a quadruple-zeta one, in the DFT code (30 atoms): 50 s on one H100.", "CCSD(T) in a triple-zeta basis, and MP2 in a quadruple-zeta one, in the DFT code (3 atoms): 15 s on 4 vCPUs (AMD EPYC).", "CCSD(T) in a triple-zeta basis, and MP2 in a quadruple-zeta one, in the DFT code (27 atoms): 80 s on one H200.", "PBE0-D3(BJ) single points of the two unrelaxed fragments, in the DFT code (27 atoms): 24 s on 8 vCPUs (AMD EPYC)."]}